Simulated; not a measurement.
{"formula": "Rb2BiF6", "space_group": "P2_1/c", "property": "Bader charges", "method": {"name": "r²SCAN, with Bader's analysis of the density", "program": "our DFT code", "known_error": "In our tests on over 100 crystals, our DFT code's and VASP's mean charges of an element differed by 0.01 e in the median, and by about 0.3 e at most, in perchlorates, where our DFT code's match a calculation with all the electrons."}, "notes": ["A Bader charge is not an oxidation state: in a salt it's usually smaller, and in an alloy it also counts how the atoms share the space.", "Our own script averages the atoms' charges, and gives any maximum of the density on a bond between two like atoms of a non-metal or metalloid to those atoms.", "The values leave out spin–orbit coupling.", "The remaining notes are on the crystal's structure and ground state.", "r²SCAN can choose the wrong magnetic order, or give one to a crystal that really has none."], "caution": "The crystal's structure or ground state is in some doubt; see the notes after the results.", "values": {"mean_charges_e": {"Rb": 0.93, "Bi": 2.52, "F": -0.73}, "mean_basin_volumes_Å3": {"Rb": 26.4, "Bi": 14.6, "F": 18.1}}, "structure": {"cell": {"a": 6.306, "b": 8.071, "c": 8.171, "beta": 118.14}, "sites": [["Rb", "4e", 0.3169, 0.0643, 0.6791], ["Bi", "2a", 0, 0, 0], ["F", "4e", 0.1272, 0.0415, 0.2892], ["F", "4e", 0.1905, 0.7293, 0.5644], ["F", "4e", 0.3172, 0.1208, 0.0264]], "relaxed_in": "r²SCAN", "starting_structure": "a calculated one from the Alexandria database"}, "ground_state": {"method": "r²SCAN", "program": "our DFT code", "energy_above_hull_meV_per_atom": 65, "magnetic_order": "ferromagnetic", "kind_of_order_is_decided_in_this_method": false}, "notes_on_the_results": {"notes": ["The basins leave out 4% of the cell, where the density is under 0.001 electrons per bohr³.", "The remaining notes are on the crystal's structure and ground state.", "The magnetic order is undecided, since a rougher run with opposed spins, which are slight within the atomic spheres, ended near or below parallel spins and wasn't followed up.", "In r²SCAN, a gap as narrow as this crystal's is often half the real one, or less.", "By the formula's charges, its Bi has a partly filled s shell, so in the real crystal those ions may split into two valences, and have no moments. In our tests the lowest forms of BaBiO₃, SrBiO₃ and BiO₂ had two Bi sites and no moments."]}, "run_times": {"this_property": ["Our DFT code, r²SCAN single point with Bader charges (18 atoms, 120 k-points, spin-polarised): 47 s on 16 vCPUs (Intel Xeon)."]}}